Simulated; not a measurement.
{"formula": "Ag2ZrF6", "space_group": "P2_1/c", "property": "spin–orbit splittings at the band edges", "method": {"name": "r²SCAN with spin–orbit coupling", "program": "dft", "known_error": "In our tests on 11 semiconductors with no atom heavier than tellurium, r²SCAN's split-off energies were typically 5% under the measured ones (in Carrier and Wei, arXiv:cond-mat/0403409), while its gaps are usually too narrow, and its spin splittings have had only one test against measurement (Sakano et al., arXiv:1205.3005)."}, "notes": ["The bands, and so the gap, were made self-consistent with spin–orbit coupling, with no atom moved.", "The crystal has an inversion, which with time reversal keeps every level twofold, so no band's spins are split.", "Coordinates of k are in the reciprocal axes of the conventional cell.", "The remaining notes are on the crystal's structure and ground state.", "r²SCAN puts Cu's and Ag's filled d levels too high, so such a compound's gap is typically 1 to 2 eV too narrow, and can close."], "caution": "The crystal's structure or ground state is in some doubt; see the notes after the results.", "values": {"r²SCAN_gap_without_the_coupling_eV": 2.96, "r²SCAN_gap_with_the_coupling_eV": 2.87, "valence_top_at": "near k = (0.42, 0, −0.08)", "conduction_bottom_at": "Γ", "valence_spin_splitting_meV": 0, "valence_spin_splitting_coefficient_α_eV_Å": 0, "conduction_spin_splitting_meV": 0, "conduction_spin_splitting_coefficient_α_eV_Å": 0}, "structure": {"cell": {"a": 5.923, "b": 6.027, "c": 9.687, "beta": 118.16}, "sites": [["Ag", "4e", 0.3236, 0.0721, 0.7697], ["Zr", "2a", 0, 0, 0], ["F", "4e", 0.0371, 0.106, 0.2069], ["F", "4e", 0.2445, 0.7531, 0.6079], ["F", "4e", 0.3136, 0.1794, 0.0401]], "relaxed_in": "r²SCAN", "starting_structure": "a calculated one from the Alexandria database"}, "ground_state": {"method": "r²SCAN", "program": "dft", "energy_above_hull_meV_per_atom": 80, "magnetic_order": "none"}, "notes_on_the_results": {"notes": ["Without the coupling, neither edge is a threefold level that lies clear of the other bands, so no split-off energy is given.", "The remaining notes are on the crystal's structure and ground state.", "The crystal lies 80 meV per atom above another structure of this formula, one built by analogy with a form of K₂ZrF₆, in space group C2/c."]}, "run_times": {"this_property": ["r²SCAN+SOC single point with band energies (18 atoms, 36 k-points, with a search for the band edges over many further k-points): 15 s on 16 vCPUs (AMD EPYC)."]}}